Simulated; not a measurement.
{"formula": "Ta5Sb4", "space_group": "I4/m", "property": "phonon-limited electrical resistivity", "method": {"name": "Harmonic phonons and their coupling to the electrons by linear response in r²SCAN, without spin–orbit coupling, and then the Boltzmann equation, whose result our own script scales to the converged plasma energy", "program": "dft", "known_error": "In our tests it gave 0.35 to 1.6 times the measured resistivities of 37 compounds, and typically 0.85 times."}, "notes": ["The mesh of phonons stands for a supercell 18 Å wide. The electrons' smearing of 0.4 eV, with which the phonons were calculated, can hide a weak charge-density wave. For the sums over the Fermi surface, the phonons and their coupling were interpolated onto a much denser mesh.", "The resistivity that is given without an axis is the inverse of the conductivity's mean over directions, the mean free path is a mean too, and the plasma energy a root mean square.", "Spin–orbit coupling is left out, which may matter with Ta.", "In our tests on 20 superconductors, λ in r²SCAN was typically 1.5 times the value inferred from experiment."], "caution": "Some of these results are doubtful; see the notes after them.", "structure": {"cell": {"a": 10.303, "c": 3.574}, "sites": [["Ta", "2a", 0, 0, 0], ["Ta", "8h", 0.3127, 0.373, 0], ["Sb", "8h", 0.0534, 0.294, 0]], "relaxed_in": "r²SCAN", "starting_structure": "a measured one from the Crystallography Open Database"}, "values": {"resistivity_300K_microohm_cm": 46, "resistivity_by_axis_300K_microohm_cm": {"a": 52, "c": 38}, "resistivity_rise_300K_percent_per_K": 0.35, "resistivity_77K_microohm_cm": 8.5, "resistivity_of_8nm_wire_along_best_of_three_axes_300K_microohm_cm": 59, "current_weighted_mean_free_path_300K_nm": 5.9, "drude_lifetime_300K_fs": 12, "electronic_thermal_conductivity_by_wiedemann_franz_300K_W_per_m_K": 16, "plasma_energy_eV": 2.9, "plasma_energy_by_axis_eV": {"a": 2.8, "c": 3.2}, "root_mean_square_fermi_speed_1e6_m_per_s": 0.4, "states_of_both_spins_at_fermi_level_per_eV_per_atom": 0.42, "electron_phonon_coupling_lambda": 0.36, "transport_electron_phonon_coupling": 0.36, "phonon_energy_below_which_half_of_the_transport_coupling_lies_meV": 12, "phonon_energy_below_which_half_of_the_resistivity_at_77K_lies_meV": 11}, "ground_state": {"method": "r²SCAN", "program": "dft", "energy_above_hull_meV_per_atom": 0, "magnetic_order": "none"}, "notes_on_the_results": {"notes": ["The density of states is averaged over much less than 0.1 eV, and a mean over that range differs from it.", "In μΩ cm, the resistivity is 1207 times the transport coupling, λ_tr, over the square of the plasma energy in eV, times 0.97 for how fully 300 K excites the phonons, and times 0.95 for the rest: the current favours the states that scatter least, and the bands change within kT of the Fermi level. The rise with temperature and the value at 77 K are by Ziman's formula, which at 77 K lay 10 to 80% above the full Boltzmann equation in our tests.", "The wire is a square one along c, the best of three directions at right angles, whose walls scatter every electron diffusely. Wires in other directions may differ: in our two tests on cubic metals, they gave up to 7% more in NiAl, and about twice as much in ReO₃.", "The mean free path isn't scaled to the converged plasma energy, and its convergence with the mesh for the Fermi surface wasn't checked. With an eighth of the points on the mesh for the Fermi surface, the resistivity comes out within 1%, and the wire's differs by 1%. The full mesh's density of states is within 3% of the converged one. The phonons' own mesh wasn't refined.", "The remaining notes are on the crystal's structure and ground state.", "Learned potentials relaxed some other structures of this formula and put them higher, and DFT didn't calculate them, so one may still be lower."]}, "run_times": {"this_property": ["r²SCAN single point, 2 runs (9 atoms): 5 s (81 k-points) and 23 s (648 k-points) on 4 vCPUs (Intel Xeon 6975P-C).", "r²SCAN relaxation (9 atoms, 192 k-points, 5 steps): 10 s on 4 vCPUs (Intel Xeon 6975P-C).", "r²SCAN DFPT electron–phonon coupling with its ground state, Boltzmann resistivity and Eliashberg equations (9 atoms, 192 k-points, 24-point q-mesh, 3,000-point fine k- and q-mesh): 13 min on 60 vCPUs (Intel Xeon).", "Together these used 13 vCPU-hours."]}}